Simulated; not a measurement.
{"series": "on bare Cu(100): a precursor of Mo dissociates at its bond to Cl", "what_changes": "the rest of the precursor", "about": "These values are gathered from the members' own records, and the series may have further members that aren't given here. A pair of members is compared in the methods that have both. The methods disagree on it if two put it in opposite orders, each by more than any stated margin, and it's otherwise too close to tell if one is within that margin. Signs are counted likewise. A percentage is null where the mean size is within the margin. Agreement between methods doesn't show that they're right.", "quantities": [{"quantity": "the barrier from the lowest earlier minimum on the surface to the saddle, in eV", "methods_and_checks": ["Plane-wave PAW DFT on slabs in the DFT code, with no zero-point terms. A learned potential proposed the structures, r²SCAN+rVV10 converged them, and any other method is a single point on those. This sort of step missed our check against measurements. Against 10 barriers from the gas to the dissociation of H₂, CH₄ and NH₃ on elemental metals, derived from experiments, r²SCAN+rVV10 was off by 0.34 eV on average (55% of their mean size), and too low in 9. Of 24 differences over 0.3 eV between those cases, r²SCAN+rVV10 had the right sign in 24, and was off by 0.26 eV (35%) on average. Most of the references are for a rigid face, where ours relaxes. That of H₂ on Ru is on the way in from the gas, where ours is a later saddle. No precursor was checked. RPBE has no dispersion term, so can put a state that dispersion binds, as it does a large adsorbed molecule, far too high. The methods' agreement is therefore also counted without it."], "members": [{"member": "MoCl₅", "note": "Its own record lists a doubt. Its saddle is very loose, or another motion's.", "r²SCAN+rVV10": 0.25, "rev-vdW-DF2": 0.22, "RPBE": 0.2}, {"member": "MoO₂Cl₂", "r²SCAN+rVV10": 0.12, "rev-vdW-DF2": 0.1, "RPBE": 0.15}], "agreement": {"margin": 0.03, "all methods but RPBE": {"on_each_member's_sign": {"agree": 2, "disagree": 0}, "on_each_pair's_order": {"agree": 1, "disagree": 0}}, "all methods": {"on_each_member's_sign": {"agree": 2, "disagree": 0}, "on_each_pair's_order": {"agree": 1, "disagree": 0}}, "rev-vdW-DF2 against r²SCAN+rVV10": {"on_each_member's_sign": {"agree": 2, "disagree": 0}, "on_each_pair's_order": {"agree": 1, "disagree": 0}, "mean_difference": -0.025, "mean_absolute_difference_as_percent_of_the_mean_size": 13.5, "mean_absolute_difference_in_changes_between_members_as_percent_of_their_mean_size": 7.7}, "RPBE against r²SCAN+rVV10": {"on_each_member's_sign": {"agree": 2, "disagree": 0}, "on_each_pair's_order": {"agree": 1, "disagree": 0}, "mean_difference": -0.01, "mean_absolute_difference_as_percent_of_the_mean_size": 21.6, "mean_absolute_difference_in_changes_between_members_as_percent_of_their_mean_size": 61.5}}}, {"quantity": "the largest rise on the whole way from the reactants to the products, any desorption included, in eV", "methods_and_checks": ["Plane-wave PAW DFT on slabs in the DFT code, with no zero-point terms. A learned potential proposed the structures, r²SCAN+rVV10 converged them, and any other method is a single point on those. This sort of step missed our check against measurements. Against 10 barriers from the gas to the dissociation of H₂, CH₄ and NH₃ on elemental metals, derived from experiments, r²SCAN+rVV10 was off by 0.34 eV on average (55% of their mean size), and too low in 9. Of 24 differences over 0.3 eV between those cases, r²SCAN+rVV10 had the right sign in 24, and was off by 0.26 eV (35%) on average. Most of the references are for a rigid face, where ours relaxes. That of H₂ on Ru is on the way in from the gas, where ours is a later saddle. No precursor was checked. RPBE has no dispersion term, so can put a state that dispersion binds, as it does a large adsorbed molecule, far too high. The methods' agreement is therefore also counted without it."], "members": [{"member": "MoCl₅", "note": "Its own record lists a doubt. Its saddle is very loose, or another motion's.", "r²SCAN+rVV10": 0.25, "rev-vdW-DF2": 0.22, "RPBE": 0.2}, {"member": "MoO₂Cl₂", "r²SCAN+rVV10": 0.12, "rev-vdW-DF2": 0.1, "RPBE": 0.15}], "agreement": {"margin": 0.03, "all methods but RPBE": {"on_each_member's_sign": {"agree": 2, "disagree": 0}, "on_each_pair's_order": {"agree": 1, "disagree": 0}}, "all methods": {"on_each_member's_sign": {"agree": 2, "disagree": 0}, "on_each_pair's_order": {"agree": 1, "disagree": 0}}, "rev-vdW-DF2 against r²SCAN+rVV10": {"on_each_member's_sign": {"agree": 2, "disagree": 0}, "on_each_pair's_order": {"agree": 1, "disagree": 0}, "mean_difference": -0.025, "mean_absolute_difference_as_percent_of_the_mean_size": 13.5, "mean_absolute_difference_in_changes_between_members_as_percent_of_their_mean_size": 7.7}, "RPBE against r²SCAN+rVV10": {"on_each_member's_sign": {"agree": 2, "disagree": 0}, "on_each_pair's_order": {"agree": 1, "disagree": 0}, "mean_difference": -0.01, "mean_absolute_difference_as_percent_of_the_mean_size": 21.6, "mean_absolute_difference_in_changes_between_members_as_percent_of_their_mean_size": 61.5}}}, {"quantity": "the saddle's energy from the gas, in eV", "methods_and_checks": ["Plane-wave PAW DFT on slabs in the DFT code, with no zero-point terms. A learned potential proposed the structures, r²SCAN+rVV10 converged them, and any other method is a single point on those. This sort of step missed our check against measurements. Against 10 barriers from the gas to the dissociation of H₂, CH₄ and NH₃ on elemental metals, derived from experiments, r²SCAN+rVV10 was off by 0.34 eV on average (55% of their mean size), and too low in 9. Of 24 differences over 0.3 eV between those cases, r²SCAN+rVV10 had the right sign in 24, and was off by 0.26 eV (35%) on average. Most of the references are for a rigid face, where ours relaxes. That of H₂ on Ru is on the way in from the gas, where ours is a later saddle. No precursor was checked. RPBE has no dispersion term, so can put a state that dispersion binds, as it does a large adsorbed molecule, far too high. The methods' agreement is therefore also counted without it."], "members": [{"member": "MoCl₅", "note": "Its own record lists a doubt. Its saddle is very loose, or another motion's.", "r²SCAN+rVV10": -4.2, "rev-vdW-DF2": -2.96, "RPBE": -1.3}, {"member": "MoO₂Cl₂", "r²SCAN+rVV10": -1.98, "rev-vdW-DF2": -1.3, "RPBE": 0.18}], "agreement": {"margin": 0.03, "all methods but RPBE": {"on_each_member's_sign": {"agree": 2, "disagree": 0}, "on_each_pair's_order": {"agree": 1, "disagree": 0}}, "all methods": {"on_each_member's_sign": {"agree": 1, "disagree": 1}, "on_each_pair's_order": {"agree": 1, "disagree": 0}}, "rev-vdW-DF2 against r²SCAN+rVV10": {"on_each_member's_sign": {"agree": 2, "disagree": 0}, "on_each_pair's_order": {"agree": 1, "disagree": 0}, "mean_difference": 0.96, "mean_absolute_difference_as_percent_of_the_mean_size": 31.1, "mean_absolute_difference_in_changes_between_members_as_percent_of_their_mean_size": 25.2}, "RPBE against r²SCAN+rVV10": {"on_each_member's_sign": {"agree": 1, "disagree": 1}, "on_each_pair's_order": {"agree": 1, "disagree": 0}, "mean_difference": 2.53, "mean_absolute_difference_as_percent_of_the_mean_size": 81.9, "mean_absolute_difference_in_changes_between_members_as_percent_of_their_mean_size": 33.3}}}, {"quantity": "the adsorption energy, in eV", "methods_and_checks": ["Plane-wave PAW DFT on slabs in the DFT code, with no zero-point terms. A learned potential proposed the structures, r²SCAN+rVV10 converged them, and any other method is a single point on those. This sort of step missed our check against measurements. Against 10 barriers from the gas to the dissociation of H₂, CH₄ and NH₃ on elemental metals, derived from experiments, r²SCAN+rVV10 was off by 0.34 eV on average (55% of their mean size), and too low in 9. Of 24 differences over 0.3 eV between those cases, r²SCAN+rVV10 had the right sign in 24, and was off by 0.26 eV (35%) on average. Most of the references are for a rigid face, where ours relaxes. That of H₂ on Ru is on the way in from the gas, where ours is a later saddle. No precursor was checked. RPBE has no dispersion term, so can put a state that dispersion binds, as it does a large adsorbed molecule, far too high. The methods' agreement is therefore also counted without it."], "members": [{"member": "MoCl₅", "note": "Its own record lists a doubt.", "r²SCAN+rVV10": -4.45, "rev-vdW-DF2": -3.17, "RPBE": -1.5}, {"member": "MoO₂Cl₂", "r²SCAN+rVV10": -2.1, "rev-vdW-DF2": -1.4, "RPBE": 0.03}], "agreement": {"margin": 0.03, "all methods but RPBE": {"on_each_member's_sign": {"agree": 2, "disagree": 0}, "on_each_pair's_order": {"agree": 1, "disagree": 0}}, "all methods": {"on_each_member's_sign": {"agree": 1, "disagree": 0, "too_close_to_tell": 1}, "on_each_pair's_order": {"agree": 1, "disagree": 0}}, "rev-vdW-DF2 against r²SCAN+rVV10": {"on_each_member's_sign": {"agree": 2, "disagree": 0}, "on_each_pair's_order": {"agree": 1, "disagree": 0}, "mean_difference": 0.99, "mean_absolute_difference_as_percent_of_the_mean_size": 30.2, "mean_absolute_difference_in_changes_between_members_as_percent_of_their_mean_size": 24.7}, "RPBE against r²SCAN+rVV10": {"on_each_member's_sign": {"agree": 1, "disagree": 0, "too_close_to_tell": 1}, "on_each_pair's_order": {"agree": 1, "disagree": 0}, "mean_difference": 2.54, "mean_absolute_difference_as_percent_of_the_mean_size": 77.6, "mean_absolute_difference_in_changes_between_members_as_percent_of_their_mean_size": 34.9}}}, {"quantity": "the reaction energy, in eV", "methods_and_checks": ["Plane-wave PAW DFT on slabs in the DFT code, with no zero-point terms. A learned potential proposed the structures, r²SCAN+rVV10 converged them, and any other method is a single point on those. This sort of step missed our check against measurements. Against 10 barriers from the gas to the dissociation of H₂, CH₄ and NH₃ on elemental metals, derived from experiments, r²SCAN+rVV10 was off by 0.34 eV on average (55% of their mean size), and too low in 9. Of 24 differences over 0.3 eV between those cases, r²SCAN+rVV10 had the right sign in 24, and was off by 0.26 eV (35%) on average. Most of the references are for a rigid face, where ours relaxes. That of H₂ on Ru is on the way in from the gas, where ours is a later saddle. No precursor was checked. RPBE has no dispersion term, so can put a state that dispersion binds, as it does a large adsorbed molecule, far too high. The methods' agreement is therefore also counted without it."], "members": [{"member": "MoCl₅", "note": "Its own record lists a doubt.", "r²SCAN+rVV10": -4.91, "rev-vdW-DF2": -3.44, "RPBE": -1.61}, {"member": "MoO₂Cl₂", "r²SCAN+rVV10": -2.49, "rev-vdW-DF2": -1.7, "RPBE": -0.27}], "agreement": {"margin": 0.03, "all methods but RPBE": {"on_each_member's_sign": {"agree": 2, "disagree": 0}, "on_each_pair's_order": {"agree": 1, "disagree": 0}}, "all methods": {"on_each_member's_sign": {"agree": 2, "disagree": 0}, "on_each_pair's_order": {"agree": 1, "disagree": 0}}, "rev-vdW-DF2 against r²SCAN+rVV10": {"on_each_member's_sign": {"agree": 2, "disagree": 0}, "on_each_pair's_order": {"agree": 1, "disagree": 0}, "mean_difference": 1.13, "mean_absolute_difference_as_percent_of_the_mean_size": 30.5, "mean_absolute_difference_in_changes_between_members_as_percent_of_their_mean_size": 28.1}, "RPBE against r²SCAN+rVV10": {"on_each_member's_sign": {"agree": 2, "disagree": 0}, "on_each_pair's_order": {"agree": 1, "disagree": 0}, "mean_difference": 2.76, "mean_absolute_difference_as_percent_of_the_mean_size": 74.6, "mean_absolute_difference_in_changes_between_members_as_percent_of_their_mean_size": 44.6}}}]}